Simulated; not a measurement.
{"formula": "Cu2PS3", "space_group": "Imm2", "property": "plasma frequency and Fermi velocity", "method": {"name": "r²SCAN", "program": "The DFT code and BoltzTraP2 26.3.1", "known_error": "In our tests on 28 metals, its plasma frequencies missed the measured ones by 13% in the median and were mostly too high, most of all in the magnets Fe and FeSn, at 1.7 and 2.6 times the measured."}, "notes": ["BoltzTraP2 interpolated the bands from 903 irreducible k-points. The sums over the Fermi surface are at 300 K, without spin–orbit coupling. The plasma frequency is Drude's, unscreened. All electrons are taken to have one mean free path λ, which isn't calculated. Correlations that make electrons heavier are left out."], "caution": "Some of these results are doubtful; see the notes after them.", "structure": {"cell": {"a": 4.031, "b": 10.712, "c": 4.815}, "sites": [["Cu", "4d", 0, 0.3368, 0], ["P", "2a", 0, 0, 0.0064], ["S", "2b", 0, 0.5, 0.3102], ["S", "4d", 0, 0.158, 0.2637]], "relaxed_in": "r²SCAN", "starting_structure": "a calculated one from the Alexandria database"}, "values": {"plasma_frequency_eV": 3.21, "rms_fermi_velocity_1e5_m_per_s": 6.14, "resistivity_times_mean_free_path_1e-16_ohm_m2": 42.2, "lowest_plasma_frequency_eV": 0.61, "highest_plasma_frequency_eV": 5.49, "resistivity_times_mean_free_path_along_best_axis_1e-16_ohm_m2": 15.8, "resistivity_times_mean_free_path_along_worst_axis_1e-16_ohm_m2": 268}, "ground_state": {"method": "r²SCAN", "program": "dft", "energy_above_hull_meV_per_atom": 73, "magnetic_order": "none"}, "notes_on_the_results": {"notes": ["The plasma frequency is 5.49 eV along a, 0.66 along c and 0.61 along b, with a root mean square of 3.21. On their own k-mesh, these sums have 0.18 states per eV and atom at the Fermi level.", "The resistivity times λ is 15.8 × 10⁻¹⁶ Ω m² along a, 246 along b and 268 along c, with a harmonic mean of 42.2.", "Its free electrons move almost only along one direction. Such a metal often opens a gap by a Peierls distortion, which needs a larger cell or less symmetry than the relaxation allows."]}, "run_times": {"this_property": ["r²SCAN single point with band energies, 2 runs (6 atoms, 400 k-points): 18 s (bands at 132 k-points) and 33 s (bands at 306 k-points) on 4 vCPUs (AMD EPYC).", "r²SCAN single point with band energies, 3 runs (6 atoms, 400 k-points): from 10 s (bands at 320 k-points) to 16 s (bands at 903 k-points) on 16 vCPUs (AMD EPYC), summing to 37 s.", "BoltzTraP2, band interpolation and Boltzmann transport, 3 runs (6 atoms, 3 bands): from 4 s (132 irreducible k-points) to 6 s (903 irreducible k-points) on 4 vCPUs (Intel Xeon), summing to 14 s.", "Together these used 14 vCPU-minutes."]}}